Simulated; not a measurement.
{"formula": "Ca3PtSn3Bi2", "space_group": "P-62m", "property": "Mössbauer parameters", "of": {"nucleus": "119Sn"}, "method": {"name": "r²SCAN+rVV10", "program": "dft", "known_error": "In our tests its isomer shifts missed 27 measured ones by 0.12 mm/s on average, and its splittings were typically a quarter off, and too large for tin(II)."}, "notes": ["The parameters are for atoms at rest. Velocities are for the γ ray of 23.87 keV. The splitting has the sign of eQVzz, for the excited level's tabulated quadrupole moment Q of −132 mb (Stone, IAEA, INDC(NDS)-0833, 2021).", "The isomer shift is against CaSnO₃ or SnO₂, from the density at the nucleus by a straight line that is fitted to the measured shifts of 27 sites. How well it ranks similar crystals hasn't been tested.", "Spin–orbit coupling is left out, which can move the gradients at and beside Pt, Sn and Bi. In our tests it moved some heavy elements' by next to nothing, and Bi's in Bi₂Se₃ by over half."], "values": {"sites": {"Sn": {"isomer_shift_mm_per_s": 2.34, "quadrupole_splitting_mm_per_s": 1.0, "Vzz_1e21_V_per_m2": -11.9, "asymmetry": 0.31, "Vzz_axis": "along c"}}}, "structure": {"cell": {"a": 8.09, "c": 4.359}, "sites": [["Ca", "3f", 0.3825, 0, 0], ["Pt", "1a", 0, 0, 0], ["Sn", "3g", 0.7754, 0, 0.5], ["Bi", "2d", "1/3", "2/3", 0.5]], "relaxed_in": "r²SCAN+rVV10", "starting_structure": "a calculated one from the Alexandria database"}, "ground_state": {"method": "r²SCAN+rVV10", "program": "dft", "energy_above_hull_meV_per_atom": 71, "magnetic_order": "none"}, "notes_on_the_results": {"notes": ["By Löwdin's projections, Sn's valence shell holds 1.56 s and 2.73 p electrons, of which the p orbital along the axis of Vzz holds 1.05 electrons, and the two across it 0.84 each on average. These counts move charge from anions to cations, so they compare only between sites with like neighbours, and to about 0.03 electron. In our tests such counts followed large changes of a gradient, but not always those of about 10%. In a few test crystals an s electron was worth about +3.6 mm/s of shift, and a p electron −0.4."]}, "run_times": {"this_property": ["r²SCAN+rVV10 single point with electric field gradients, 2 runs (9 atoms): 16 s (960 k-points) and 26 s (1,900 k-points) on 16 vCPUs (AMD EPYC).", "r²SCAN+rVV10 single point (9 atoms, 432 k-points): 53 s on 4 vCPUs (AMD EPYC).", "Together these used 15 vCPU-minutes."]}}